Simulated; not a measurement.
{"reaction": "[VO(H₂O)₅]²⁺ + Cl⁻ ⇌ [VOCl(H₂O)₄]⁺ + H₂O", "what": "Binding of Cl⁻, to give V(IV) with 1 × chloride, at a net charge of +1", "ligand": {"name": "chloride", "as_a_neutral_molecule": "HCl", "SMILES_without_its_movable_protons,_and_with_its_donors_numbered": "[Cl-:1]"}, "about": "An equilibrium in water at 25 °C and infinite dilution, of the sort that decides what wet etches, cleans and polishes dissolve and keep in solution. A complex here has one central atom, and is given in its lowest form found, with whatever number of bound waters that has. Ions and ligands are crossed to fill series, so many of these species would really precipitate, polymerise or react further, or form too slowly to be seen, and none of that is considered.", "series": ["Binding of Cl⁻, to give M(IV) with 1 × chloride, at a net charge of +1", "Binding of L, with a charge of −1, to give V(IV) with 1 × L, at a net charge of +1", "Binding of Cl⁻, to give V(IV) with n × chloride, at a net charge of +2 − n"], "method": {"solvent": "There are two models of the water, both inside a continuum. The fuller one gives each solute 12 explicit outer waters, beyond any that are bound to its centre. The other has no outer waters. The continuum has no hydrogen bonds, and hydrates small or highly charged ions too weakly, so without outer waters a reaction that neutralises charge is often too favourable by many powers of ten.", "structures": "The learned potential OrbMol-v2, with a cheap continuum and corrections from DFT, searched the number of bound waters, the donors, the protons' places, the shape and the conformation. The lowest forms were then relaxed in B3LYP-D4 by PySCF, in C-PCM water with SMD's radii, with def2-SVP on H to F, def2-TZVP on heavier atoms (less the main groups' f functions), and diffuse functions on N, chalcogens and halogens. They were ranked by their free energy in ωB97M-V, the main method, less 8 kJ/mol for each bound water, which is our estimate of its gain from outer waters. The lowest was given outer waters, as were any close second and any likely form with one or two more bound waters, which may last only among outer ones. The lowest of those was then taken, by that method and the potential's vibrations, or by DFT's own where those were in doubt. It's used in every method. The model with no outer waters uses the form from which that cluster was begun, which needn't be its own lowest. Except under its clusters, a species is described below as it is with no outer waters.", "outer_waters": "The learned potential searched about 250 arrangements of the outer waters on that form, and B3LYP-D4 relaxed the whole of the likeliest cluster in which the solute keeps its protons and ligands. Its vibrations are from one-sided differences of DFT's forces, less the potential's estimate of their anharmonic error. A solute X has the chemical potential of X(H₂O)₁₂, less that of (H₂O)₁₂ at a twelfth of the liquid's concentration. One minimum so stands for the liquid's many arrangements. Bound waters may come off as it relaxes, which leaves more than 12 outer ones, and those further ones are subtracted at water's own chemical potential. The solute's conformation isn't searched again among the waters, so it may keep an inner hydrogen bond that they would really open. A free ligand, or an ion with only water's ligands, usually has the mean of two or three independent searches. Any CCSD(T) value with outer waters is ωB97M-V's, plus what CCSD(T) changes in the reaction without them, in which each proton is for this counted as H₃O⁺ less H₂O. There is none if a species has another form among the waters.", "free_energies": "All methods share the terms for nuclear motion: a rigid rotor with B3LYP-D4's unscaled harmonic vibrations, from differences of its forces, with Grimme's free-rotor entropy for modes under about 100 cm⁻¹. Small imaginary wavenumbers, which waters' nearly free turns often give, count as real. The terms include the spin's multiplicity and the symmetry number, which for a complex and its clusters is that of its donors on the nearest ideal polyhedron, halved if it's chiral and its ligand isn't. A linear complex has the whole molecule's, if that is larger. Other forms, conformers and orbital degeneracy aren't counted. Solutes are at 1 mol/L, and water is the pure liquid.", "energies": "Final energies are single points by PySCF, in the def2-TZVPD basis with density fitting, in SMD's continuum of water at 25 °C, with SMD18's radii for Br and I and at least 2 Å for each metal. Elements past Kr have def2's scalar-relativistic core potentials, and there is no other relativity, no spin–orbit coupling and no counterpoise correction. The second continuum is C-PCM, with 1.2 times the van der Waals radii (1.32 Å for H, and at least 2.4 Å for metals) and no surface tensions. The values in a vacuum are on the same structures. There most ions with two or more negative charges don't bind their last electrons, which only the basis holds in. Open shells are unrestricted. Several fillings of the centre's open shell were tried where its levels lie close.", "water": "With outer waters, a water molecule's chemical potential is the step from (H₂O)₁₂ to (H₂O)₁₃, by the means of about 16 searches of each. Without them, it's that of one molecule in the continuum, at 55.34 mol/L.", "properties": "Charges, spins and Wiberg's bond orders are of ωB97M-V's orbitals in SMD, in intrinsic atomic orbitals that are built on the free atoms' Hartree–Fock orbitals. The frontier levels are that calculation's too, where the lowest empty one is often a diffuse state, and the dipole is about the centre of mass.", "tests": "Of 464 species that were searched again with twice the starts, 13 came out over 14 kJ/mol lower with outer waters, which is 2.5 powers of ten in a constant, and 13 as much higher. The largest fall was 25 kJ/mol. Of 925 searches of outer waters on ions that had several, 1 ended over 25 kJ/mol above their middle one, or the lower of two. Such a stray is left out, but wouldn't be noticed in a complex with a ligand, which nearly always has only one. In 189 reactions with no outer waters, ωB97M-V/def2-QZVPPD was 2.9 kJ/mol from the main method on average (4.2% of their free energies' mean size). In 189 reactions with no outer waters, ωB97M-V by Psi4 was 0.9 kJ/mol from the main method on average (1.3% of their free energies' mean size).", "runs": "The runs below include those on rival forms, whose warnings needn't apply to the forms that are used."}, "doubts": ["Some of these results are doubtful; see the notes after them."], "results": [{"model": "with 12 outer waters", "equation": "[VO(H₂O)₅]²⁺ + Cl⁻ ⇌ [VOCl(H₂O)₄]⁺ + H₂O", "known_error": "Against 553 binding constants that were measured, or follow from measured constants, ωB97M-V's values with 12 outer waters were 2.5 powers of ten off on average (50% of their mean size), with a mean error of +1.8. The other methods' average misses were: PBE0-D3(BJ) 3.3, r²SCAN-D4 2.9, CCSD(T) 2.5 (on 131). Between like-charged cases that differ only in the ion or the ligand, the 2741 changes were off by 67% of their measured mean size, and 92% of the 1754 of a power of ten or more had the right sign. Within one oxidation state, the 2708 changes were off by 67% of their measured mean size, and 92% of the 1736 of a power of ten or more had the right sign. The check of ωB97M-V, whose marks were 2 powers of ten, 50% and 85%, was missed. For the 270 with a ligand that we class, like this one, as binding by one donor, the mean error was +0.3, with a standard deviation of 1.9. For the 137 with this case's charges, the mean error was +1.3, with a standard deviation of 2.0. For the 6 with this ion, the mean error was +0.5, with a standard deviation of 1.4. For the 39 with this ligand, the mean error was −1.0, with a standard deviation of 2.0.", "scatter": "Independent searches of one solute's outer waters scatter by about 6 kJ/mol, which here is a standard deviation of about 1.3 in the value.", "log₁₀ K of binding": {"ωB97M-V": -1.1, "PBE0-D3(BJ)": -0.3, "r²SCAN-D4": -0.8}, "agreement": "The 3 methods agree in sign, and span 0.8, or 73% of ωB97M-V's value. They share the structures and the model of the water, whose errors aren't in that spread."}, {"model": "with no outer waters", "equation": "[VO(H₂O)₅]²⁺ + Cl⁻ ⇌ [VOCl(H₂O)₄]⁺ + H₂O", "known_error": "Against 553 binding constants that were measured, or follow from measured constants, ωB97M-V's values with no outer waters were 9.3 powers of ten off on average (185% of their mean size), with a mean error of +9.3. The other methods' average misses were: PBE0-D3(BJ) 10.0, r²SCAN-D4 10.1, LC-ωPBE-D3(BJ) 10.4, CCSD(T) 9.1 (on 188). Between like-charged cases that differ only in the ion or the ligand, the 2741 changes were off by 121% of their measured mean size, and 93% of the 1754 of a power of ten or more had the right sign. Within one oxidation state, the 2708 changes were off by 120% of their measured mean size, and 93% of the 1736 of a power of ten or more had the right sign. The check of ωB97M-V, whose marks were 2 powers of ten, 50% and 85%, was missed. For the 270 with a ligand that we class, like this one, as binding by one donor, the mean error was +6.9, with a standard deviation of 5.1. For the 137 with this case's charges, the mean error was +7.7, with a standard deviation of 4.2. For the 6 with this ion, the mean error was +13.8, with a standard deviation of 3.5. For the 39 with this ligand, the mean error was +8.3, with a standard deviation of 4.2.", "log₁₀ K of binding": {"ωB97M-V": 9.7, "PBE0-D3(BJ)": 10.7, "r²SCAN-D4": 10.9, "LC-ωPBE-D3(BJ)": 10.3}, "agreement": "The 4 methods agree in sign, and span 1.2, or 12% of ωB97M-V's value. They share the structures and the model of the water, whose errors aren't in that spread.", "in_another_continuum": {"ωB97M-V in C-PCM": 10.0}}], "free_energy's_parts_kJ_per_mol": {"ωB97M-V energy in a vacuum": -889.4, "ωB97M-V SMD solvation": 841.6, "B3LYP-D4 nuclear motion, with spin and symmetry": -7.3, "total with no outer waters": -55.1, "ωB97M-V change to the model with outer waters": 61.2, "total with 12 outer waters": 6.0}, "species": [{"species": "[VO(H₂O)₅]²⁺", "spin": "doublet", "spins_tried": ["doublet"], "ωB97M-V_⟨S²⟩": 0.769, "coordination_number": 6, "shape": "octahedral", "opposite_each_other": ["H₂O and H₂O", "H₂O and H₂O", "H₂O and O"], "bonds_to_the_centre": [{"donor": "O", "B3LYP-D4_lengths_Å": [1.573], "ωB97M-V_bond_orders": [2.19]}, {"donor": "H₂O", "B3LYP-D4_lengths_Å": [2.045, 2.05, 2.056, 2.06, 2.234], "ωB97M-V_bond_orders": [0.35, 0.34, 0.34, 0.34, 0.18]}], "ωB97M-V_charges_e": {"V": 1.46, "H₂O, on average": 0.19, "O": -0.43}, "ωB97M-V_spin_on_the_centre": 1.16, "most_positive_proton": {"on": "O", "ωB97M-V_charge_e": 0.454, "B3LYP-D4_bond_length_Å": 0.973}, "ωB97M-V_levels_eV": {"highest filled": -10.952, "lowest empty": -0.241}, "ωB97M-V_dipole_D": 12.25, "ωB97M-V_SMD_solvation_energy_kJ_per_mol": -1002.0, "B3LYP-D4_zero_point_energy_kJ_per_mol": 335.9, "symmetry_number": 4, "searched": {"relaxations by the learned potential": 396, "constitutions ranked by DFT": 13, "forms that DFT began to relax": 12}, "other_forms": [{"form": "[VO(H₂O)₄]²⁺", "spin": "doublet", "shape": "square pyramidal", "donors": {"H₂O": 4, "O": 1}, "free_energy_above_it_with_no_outer_waters_kJ_per_mol": {"ωB97M-V": 27.4, "PBE0-D3(BJ)": 23.2, "r²SCAN-D4": 28.2, "LC-ωPBE-D3(BJ)": 22.7}}], "its_clusters_with_outer_waters": [{"hydrogen_bonds_given_to_the_outer_waters": 10, "hydrogen_bonds_taken_from_them": 0, "ωB97M-V_charge_on_them_e": 0.78, "B3LYP-D4_bonds_to_the_centre_Å": {"O": [1.588], "H₂O": [2.02, 2.03, 2.058, 2.071, 2.228]}, "ωB97M-V_chemical_potential_less_that_with_no_outer_waters_kJ_per_mol": -55.7}, {"hydrogen_bonds_given_to_the_outer_waters": 9, "hydrogen_bonds_taken_from_them": 1, "ωB97M-V_charge_on_them_e": 0.7, "B3LYP-D4_bonds_to_the_centre_Å": {"O": [1.583], "H₂O": [2.028, 2.031, 2.039, 2.042, 2.388]}, "ωB97M-V_chemical_potential_less_that_with_no_outer_waters_kJ_per_mol": -37.8}, {"hydrogen_bonds_given_to_the_outer_waters": 10, "hydrogen_bonds_taken_from_them": 2, "ωB97M-V_charge_on_them_e": 0.74, "B3LYP-D4_bonds_to_the_centre_Å": {"O": [1.584], "H₂O": [2.012, 2.02, 2.05, 2.074, 2.325]}, "ωB97M-V_chemical_potential_less_that_with_no_outer_waters_kJ_per_mol": -48.5}]}, {"species": "Cl⁻", "spin": "singlet", "ωB97M-V_most_negative_donor's_charge_e": -1.0, "ωB97M-V_levels_eV": {"highest filled": -8.9, "lowest empty": 2.17}, "ωB97M-V_dipole_D": 0.0, "ωB97M-V_SMD_solvation_energy_kJ_per_mol": -269.7, "B3LYP-D4_zero_point_energy_kJ_per_mol": 0.0, "symmetry_number": 1, "its_clusters_with_outer_waters": [{"hydrogen_bonds_given_to_the_outer_waters": 0, "hydrogen_bonds_taken_from_them": 4, "ωB97M-V_charge_on_them_e": -0.25, "ωB97M-V_chemical_potential_less_that_with_no_outer_waters_kJ_per_mol": -32.2}, {"hydrogen_bonds_given_to_the_outer_waters": 0, "hydrogen_bonds_taken_from_them": 4, "ωB97M-V_charge_on_them_e": -0.27, "ωB97M-V_chemical_potential_less_that_with_no_outer_waters_kJ_per_mol": -30.5}, {"hydrogen_bonds_given_to_the_outer_waters": 0, "hydrogen_bonds_taken_from_them": 4, "ωB97M-V_charge_on_them_e": -0.26, "ωB97M-V_chemical_potential_less_that_with_no_outer_waters_kJ_per_mol": -31.9}]}, {"species": "[VOCl(H₂O)₄]⁺", "spin": "doublet", "spins_tried": ["doublet"], "ωB97M-V_⟨S²⟩": 0.768, "coordination_number": 6, "shape": "distorted octahedral", "opposite_each_other": ["Cl and H₂O", "H₂O and H₂O", "H₂O and O"], "bonds_to_the_centre": [{"donor": "Cl", "B3LYP-D4_lengths_Å": [2.321], "ωB97M-V_bond_orders": [0.6]}, {"donor": "O", "B3LYP-D4_lengths_Å": [1.579], "ωB97M-V_bond_orders": [2.14]}, {"donor": "H₂O", "B3LYP-D4_lengths_Å": [2.058, 2.061, 2.1, 2.301], "ωB97M-V_bond_orders": [0.34, 0.33, 0.29, 0.15]}], "ωB97M-V_charges_e": {"V": 1.36, "Cl": -0.58, "H₂O, on average": 0.17, "O": -0.47}, "ωB97M-V_spin_on_the_centre": 1.14, "most_positive_proton": {"on": "O", "ωB97M-V_charge_e": 0.448, "B3LYP-D4_bond_length_Å": 0.972}, "ωB97M-V_levels_eV": {"highest filled": -10.048, "lowest empty": 0.021}, "ωB97M-V_dipole_D": 15.08, "ωB97M-V_SMD_solvation_energy_kJ_per_mol": -399.3, "B3LYP-D4_zero_point_energy_kJ_per_mol": 273.1, "symmetry_number": 1, "searched": {"relaxations by the learned potential": 132, "constitutions ranked by DFT": 6, "forms that DFT began to relax": 7}, "other_forms": [{"form": "[VOCl(H₂O)₃]⁺", "spin": "doublet", "shape": "square pyramidal", "donors": {"Cl": 1, "O": 1, "H₂O": 3}, "free_energy_above_it_with_no_outer_waters_kJ_per_mol": {"ωB97M-V": 13.1, "PBE0-D3(BJ)": 8.4, "r²SCAN-D4": 12.9, "LC-ωPBE-D3(BJ)": 9.1}}], "B3LYP-D4_harmonic_wavenumbers_cm⁻¹": "91 107 117 122 131 142 159 172 186 197 207 235 253 262 307 359 372 388 420 435 443 469 561 659 664 690 1044 1555 1577 1582 1584 3725 3727 3731 3755 3799 3801 3810 3831", "B3LYP-D4_atoms_Å": "V 0.000 0.000 0.000; Cl -2.267 0.011 0.498; O -0.420 0.739 -1.875; O 1.999 0.580 -0.275; O 0.057 2.253 0.466; O 0.428 -0.091 2.014; O 0.285 -1.506 -0.377; H 1.287 0.264 2.304; H 0.240 1.324 -2.286; H -0.552 2.807 -0.049; H -0.087 2.501 1.393; H -1.293 1.133 -2.046; H 2.502 0.121 -0.969; H 2.135 1.533 -0.408; H -0.236 0.218 2.655", "its_clusters_with_outer_waters": [{"hydrogen_bonds_given_to_the_outer_waters": 8, "hydrogen_bonds_taken_from_them": 2, "ωB97M-V_charge_on_them_e": 0.54, "B3LYP-D4_bonds_to_the_centre_Å": {"Cl": [2.393], "O": [1.586], "H₂O": [2.031, 2.033, 2.052, 2.371]}, "ωB97M-V_chemical_potential_less_that_with_no_outer_waters_kJ_per_mol": -26.7}], "the_first_cluster's_B3LYP-D4_atoms_Å": "V 0.000 0.000 0.000; Cl -2.180 -0.087 0.982; O -0.761 0.515 -1.812; O 1.810 0.636 -0.728; O -0.258 2.336 0.310; O 0.845 0.175 1.840; O 0.194 -1.558 -0.226; H 1.691 0.703 1.841; H -0.149 1.048 -2.388; H -1.181 2.620 0.148; H -0.050 2.721 1.198; H -1.694 0.839 -1.982; H 1.770 1.160 -1.573; H 2.382 1.115 -0.066; H 0.289 0.520 2.601; O 2.277 1.862 -5.463; H 3.131 2.318 -5.530; H 1.721 2.286 -6.136; O -1.980 4.800 -1.901; H -2.292 5.651 -1.557; H -2.343 4.135 -1.287; O 1.183 1.938 -2.954; H 1.060 2.869 -2.649; H 1.579 1.952 -3.859; O 0.691 4.189 -1.507; H -0.201 4.554 -1.720; H 0.482 3.519 -0.813; O -3.067 2.801 0.033; H -3.048 1.929 0.482; H -3.613 3.373 0.595; O 0.246 3.612 2.684; H 1.180 3.914 2.545; H -0.287 4.418 2.757; O 2.786 4.254 2.017; H 3.402 4.680 2.633; H 2.745 4.838 1.211; O 2.499 5.752 -0.206; H 1.841 5.232 -0.736; H 3.294 5.796 -0.759; O -0.499 1.254 3.842; H -1.448 1.147 3.672; H -0.289 2.175 3.553; O 3.047 1.608 1.394; H 3.024 2.568 1.627; H 3.948 1.270 1.617; O 5.507 0.551 1.970; H 6.226 0.928 1.437; H 5.789 0.688 2.888; O -3.156 1.478 -2.410; H -3.364 2.034 -1.630; H -3.857 0.809 -2.441"}], "notes_on_the_results": {"doubts": ["[VO(H₂O)₅]²⁺: In a cluster with outer waters: It has an imaginary wavenumber of 115i cm⁻¹, which was counted as real, so it may not be a minimum."]}, "run_times": ["a search by a learned potential (OrbMol-v2, with a cheap continuum), with single points by B3LYP-D4 in C-PCM water in PySCF, 3 runs (3 to 20 atoms): 18 to 168 s each on 8 vCPUs (AMD EPYC, Intel Xeon).", "relaxation of the likeliest forms by B3LYP-D4 in C-PCM water, in PySCF, 4 runs (15 to 17 atoms): 170 to 760 s each on 8 vCPUs (AMD EPYC).", "a search by a learned potential (OrbMol-v2, with a cheap continuum), with single points and forces by B3LYP-D4 in C-PCM water in PySCF, 2 runs (15 to 17 atoms): 187 to 227 s each on 8 vCPUs (AMD EPYC).", "relaxation of the likeliest forms by B3LYP-D4 in C-PCM water, in PySCF (3 atoms): 17 s on 4 vCPUs (AMD EPYC).", "vibrations by B3LYP-D4 in C-PCM water, in PySCF (3 atoms): 5 s on 4 vCPUs (AMD EPYC).", "def2-TZVPD single points in PySCF, in four functionals in SMD water, and in ωB97M-V also in C-PCM and a vacuum, 11 runs (1 to 17 atoms): 9 to 671 s each on 4 vCPUs (AMD EPYC).", "vibrations by B3LYP-D4 in C-PCM water, in PySCF, 5 runs (12 to 17 atoms): 105 to 341 s each on 16 vCPUs (AMD EPYC, Intel Xeon).", "a search of outer waters by a learned potential (OrbMol-v2, with a cheap continuum), 7 runs (37 to 53 atoms): 419 to 1,381 s each on 32 vCPUs (AMD EPYC).", "relaxation with outer waters by B3LYP-D4 in C-PCM water, in PySCF, 7 runs (37 to 53 atoms): 310 to 2,000 s each on 16 vCPUs (AMD EPYC, Intel Xeon).", "vibrations with outer waters by B3LYP-D4 in C-PCM water, in PySCF, 15 runs (37 to 53 atoms): 642 to 2,089 s each on 32 vCPUs (AMD EPYC, Intel Xeon).", "def2-TZVPD single points in PySCF, in three functionals in SMD water, 4 runs (51 to 53 atoms): 1,450 to 1,956 s each on 16 vCPUs (AMD EPYC, Intel Xeon).", "single point by B3LYP-D4 in C-PCM water, in PySCF (1 atoms): 11 s on 4 vCPUs (AMD EPYC).", "def2-TZVPD single points in PySCF, in three functionals in SMD water, 3 runs (37 atoms): 535 to 639 s each on 8 vCPUs (AMD EPYC, Intel Xeon)."]}